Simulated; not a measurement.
{"formula": "Ba2Ga6O11", "space_group": "Pnnm", "property": "point defect", "of": {"defect": "O vacancy", "site": ["O", "8h", 0.1777, 0.548, 0.1576]}, "method": {"name": "HSE06 supercell at one k-point, with the atoms held where r²SCAN left them after a search in PBEsol, and corrected for its size", "program": "VASP 6.6.1, with our DFT code for the band gap and the permittivities, and pydefect 0.10.1 for the correction", "known_error": "Seven anion vacancies' levels were 0.5 eV from measured ones on average."}, "notes": ["Only the nearest neighbours are listed, so longer bonds may be left out.", "The remaining notes are on the crystal's structure and ground state.", "The gap in r²SCAN is typically 20 to 30% too narrow, by our tests."], "caution": "Some of these results are doubtful; see the notes after them.", "structure": {"cell": {"a": 5.096, "b": 22.998, "c": 8.805}, "sites": [["Ba", "4g", 0.0335, 0.155, 0], ["Ba", "4g", 0.3936, 0.6402, 0], ["Ga", "2a", 0, 0, 0], ["Ga", "2c", 0, 0.5, 0], ["Ga", "4e", 0, 0, 0.3328], ["Ga", "8h", 0.0103, 0.4272, 0.3207], ["Ga", "8h", 0.1137, 0.2868, 0.2058], ["O", "4g", 0.0605, 0.2989, 0], ["O", "4g", 0.3275, 0.0546, 0], ["O", "4g", 0.3279, 0.456, 0], ["O", "8h", 0.0063, 0.6529, 0.3208], ["O", "8h", 0.0278, 0.7835, 0.2632], ["O", "8h", 0.1442, 0.951, 0.1633], ["O", "8h", 0.1777, 0.548, 0.1576]], "relaxed_in": "r²SCAN", "starting_structure": "a calculated one from the Materials Project"}, "values": {"host_band_gap_eV": 4.54, "stable_charges": [2, 0], "further_charges_may_be_stable": true, "transition_levels": [{"charges": "+2/0", "above_valence_band_eV": 2.86, "below_conduction_band_eV": 1.68}]}, "ground_state": {"method": "r²SCAN", "program": "our DFT code", "energy_above_hull_meV_per_atom": 0, "magnetic_order": "none"}, "notes_on_the_results": {"notes": ["Charges from +2 to 0 were calculated, in a supercell of 152 atoms whose images lie 10.2 Å apart. There, at one mean-value k-point, away from Γ, VASP relaxed ten defect structures with PBEsol, and then, with r²SCAN, the best at each charge that the defect held. A relaxation stops, often at its first step in the second functional, once it is predicted to gain under 4 meV more in the first or 8 meV in the second, and that gain is counted. One that runs out of steps may have up to 50 meV left. The size correction (after Kumagai and Oba) uses a static permittivity of 11.5 to 13.1 by axis. Of three sites it is on the one that is lowest at a charge of +2, by 1.16 and 1.61 eV in PBEsol. Its other charges were started only there, and on another site its levels may differ. Of the seven sites that O has, only three were calculated.", "VASP then ran HSE06 on three of the defect's structures and on the perfect cell, with the atoms held. Those are the states that were stable in r²SCAN or might become so, and the hybrid hasn't tested any other charge. The valence-band top is the perfect cell's highest level, moved by r²SCAN's step from its k-point to the true top, and the gap of 4.5 eV is HSE06's by our DFT code.", "As the Fermi level rises through the gap, the defect's charge goes from +2 to 0. (+2/0) lies 2.86 eV above the valence-band top and 1.68 eV below the conduction-band bottom. It takes more than one electron at once (negative U), and there the charge +1 lies 0.12 eV higher. No negative state was found to be stable in the gap.", "Counting from the valence-band top, the study from r²SCAN's energies, in the same gap, has (+2/0) at 2.77 eV.", "At a charge of +2, one O atom nearby moves 1.2 Å, to lie between two empty sites, and then has 3 Ga at 1.87 to 1.96 Å, while one other O atom moves 0.7 Å towards the site. At a charge of 0, its 3 nearest Ga (at first 1.82 to 1.99 Å away) move by up to 0.4 Å inwards.", "No run was made at a negative charge, since the search stops where PBEsol shows no level of the defect's own for more electrons, so such a state isn't ruled out.", "HSE06 often makes so wide a gap too narrow, by a few tenths of an eV or, in the widest, by over 2 eV, so levels may lie further from one edge or both than is given, and one just inside the true gap may be missed."]}, "run_times": {"this_property": ["Our DFT code, r²SCAN single point (76 atoms, 15 k-points): 15 s on 16 vCPUs (AMD EPYC).", "Our DFT code, HSE06 single point with band energies (76 atoms, 6 k-points, bands at 1 k-point): 6.0 min on 32 vCPUs (Intel Xeon).", "Our DFT code, r²SCAN single point with band energies (76 atoms, 24 k-points, bands at 4 k-points): 31 s on 16 vCPUs (AMD EPYC).", "Our DFT code, r²SCAN DFPT Γ-point phonons, permittivity and Born charges with their ground state (76 atoms, 15 k-points, further k-points of its own for the field's response): 10 min on 16 vCPUs (AMD EPYC).", "pydefect, finite-size charge corrections, 10 runs: 2 to 4 s each on 4 vCPUs, summing to 33 s.", "Its runs, timed or not, include those on the perfect crystal, and the semilocal search for the defect's structures."]}}